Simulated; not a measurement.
{"material": "monolayer PdS₂ on Nb(110)", "family": "contacts to monolayer semiconductors", "design": {"channel": "PdS2", "contact": "Nb", "face": null}, "system": "monolayer PdS₂ on Nb(110)", "channel": "PdS₂", "contact": "Nb", "contact_structure": "bcc", "contact_face": "(110)", "method": "One unstrained sheet on a slab of the contact, relaxed in r²SCAN+rVV10 by our DFT code, with 0.1 eV of Gaussian smearing, from a structure that the learned potential PET-MAD had chosen and relaxed. The free sheet's HSE06 band edges, with spin–orbit shifts from r²SCAN in VASP, are placed by the electrostatic potential at the sheet's innermost atoms. The values are the cells' weighted mean.", "check_against_measurements": {"summary": "Against published spectra of 18 monolayers on clean conductors (such as those of Bruix et al.), hole barriers were 0.20 eV off (root mean square, and 0.64 at worst), and the change from one channel to another 0.13 eV off, while three monolayer transistors' electron barriers (Xing et al. and Liu et al.) were 0.16 to 0.63 eV under the calculated ones. The change from one contact to another is much less sure: in those spectra it was 0.23 eV off, no better than predicting no change (0.20), and in devices, mostly of thicker flakes that were calculated as one sheet, it was 0.34 eV off against 0.42, a gain that rests on one laboratory's series, with only 5 of 14 large calculated changes measured at half their size or more. One more measured contact gave no result, as its relaxation didn't settle. A later comparison, with one spectrum each of MoSSe, WSSe, PtTe₂, phosphorene, arsenene and PbI₂ (such as that of Sakano et al.), was worse: their hole barriers were 0.38 eV off (0.73 for phosphorene), and a change of channel 0.41 eV, against 0.73 for predicting none. Beyond those, only the dichalcogenides of Mo and W, PtSe₂, InSe and GaSe were compared. The other properties, the metallic compounds and most of the other contacts weren't.", "properties": {"electron barrier": {"bar": "missed, with an error of 0.23 eV in a change of contact in spectra, against 0.20 for predicting no change, though it met the bar in devices and, over all the spectra, for a change of channel", "least_change_taken_as_resolved": "0.45 eV"}, "hole barrier": {"bar": "missed, with an error of 0.23 eV in a change of contact in spectra, against 0.20 for predicting no change, though it met the bar in devices and, over all the spectra, for a change of channel", "least_change_taken_as_resolved": "0.45 eV"}}, "failed": {"a barrier's change between two contacts, against spectra": "an error in a change of 0.23 eV, against a bar of 0.40 and 0.20 for predicting no change, though it beat that against devices"}}, "limits": "This is an ideal, clean and static contact to an undoped sheet, unlike a metal that is evaporated straight onto one. The free sheet's edges are moved rigidly, which leaves out the contact's screening of the gap and the mixing of their states. Barriers read from transistors can be far lower. Only pure Fe, Co and Ni have spin, and no charge density wave is looked for, though a contact's free top layer can relax into one. The sheet can shift one thin slab's work function by up to about 0.3 eV.", "caution": "Some of these results are doubtful; see the notes after them.", "definitions": "The electron barrier is the sheet's conduction edge less the Fermi level, and the hole barrier the Fermi level less its valence edge. The spacing is between the two facing planes of atoms. The work of separation parts the two without letting either relax.", "free_sheet": {"structure": "pentagonal", "lattice_A": [5.407, 5.526], "ionisation_energy_eV": 6.224, "electron_affinity_eV": 3.987}, "values": {"electron_barrier_eV": 1.381, "hole_barrier_eV": 0.856, "work_function_of_slab_underside_eV": 4.748, "vacuum_level_change_on_adding_sheet_eV": 0.73, "rigid_work_of_separation_J_per_m2": 5.851, "spacing_between_outer_planes_A": 1.809}, "cells": [{"contact_thickness": "4 planes", "contact_strains": [0.0049, -0.0317], "area_A2": 89.64, "weight": 0.5, "values": {"electron_barrier_eV": 1.392, "hole_barrier_eV": 0.845, "work_function_of_slab_underside_eV": 4.747, "vacuum_level_change_on_adding_sheet_eV": 0.716, "rigid_work_of_separation_J_per_m2": 5.816, "spacing_between_outer_planes_A": 1.809}, "largest_force_eV_per_A": 0.035, "structure_from_learned_potential": {"cell_A": [[0.0, 5.526, 0.0], [-16.221, 0.0, 0.0], [0.0, 0.0, 26.206]], "symbols": ["S", "S", "Pd", "Pd", "S", "S", "S", "S", "Pd", "Pd", "S", "S", "S", "S", "Pd", "Pd", "S", "S", "Nb", "Nb", "Nb", "Nb", "Nb", "Nb", "Nb", "Nb", "Nb", "Nb", "Nb", "Nb", "Nb", "Nb", "Nb", "Nb", "Nb", "Nb", "Nb", "Nb", "Nb", "Nb", "Nb", "Nb", "Nb", "Nb", "Nb", "Nb", "Nb", "Nb", "Nb", "Nb", "Nb", "Nb", "Nb", "Nb", "Nb", "Nb", "Nb", "Nb", "Nb", "Nb", "Nb", "Nb", "Nb", "Nb", "Nb", "Nb"], "positions_A": [[-10.036, 3.156, 19.206], [-9.538, 6.743, 18.84], [-9.112, 6.52, 16.365], [-6.804, 10.152, 16.314], [-9.119, 9.559, 15.97], [-6.832, 7.24, 15.922], [-5.622, 4.82, 18.361], [-4.668, 6.585, 18.451], [-4.019, 5.2, 16.596], [-1.495, 9.036, 16.336], [-3.829, 8.482, 15.892], [-1.813, 6.004, 15.976], [0.351, 3.381, 17.696], [1.175, 6.896, 15.916], [1.529, 4.584, 16.187], [4.963, 7.574, 17.526], [3.966, 8.745, 15.793], [4.311, 5.924, 16.047], [-13.587, 3.675, 13.918], [-10.758, 4.684, 14.246], [-13.475, 0.91, 14.16], [-10.792, 1.91, 14.168], [-8.091, 2.81, 14.131], [-5.384, 3.672, 14.14], [-2.749, 4.572, 14.048], [-8.048, 0.049, 14.036], [-5.403, 0.891, 14.141], [-2.681, 1.811, 14.095], [0.015, 2.688, 14.171], [-0.073, -0.067, 14.189], [-14.869, 4.605, 11.707], [-12.166, 0.0, 11.707], [-14.869, 1.842, 11.707], [-12.166, 2.763, 11.707], [-9.462, 3.684, 11.707], [-6.759, 4.605, 11.707], [-4.055, 0.0, 11.707], [-9.462, 0.921, 11.707], [-6.759, 1.842, 11.707], [-4.055, 2.763, 11.707], [-1.352, 3.684, 11.707], [-1.352, 0.921, 11.707], [0.0, 0.0, 9.287], [-13.518, 0.921, 9.287], [0.0, 2.763, 9.287], [-13.518, 3.684, 9.287], [-10.814, 4.605, 9.287], [-8.11, 0.0, 9.287], [-5.407, 0.921, 9.287], [-10.814, 1.842, 9.287], [-8.11, 2.763, 9.287], [-5.407, 3.684, 9.287], [-2.704, 4.605, 9.287], [-2.704, 1.842, 9.287], [-1.352, 0.921, 7.0], [-14.869, 1.842, 7.0], [-1.352, 3.684, 7.0], [-14.869, 4.605, 7.0], [-12.166, 0.0, 7.0], [-9.462, 0.921, 7.0], [-6.759, 1.842, 7.0], [-12.166, 2.763, 7.0], [-9.462, 3.684, 7.0], [-6.759, 4.605, 7.0], [-4.055, 0.0, 7.0], [-4.055, 2.763, 7.0]]}, "structure_after_dft": {"cell_A": [[0.0, 5.526, 0.0], [-16.221, 0.0, 0.0], [0.0, 0.0, 26.206]], "symbols": ["S", "S", "Pd", "Pd", "S", "S", "S", "S", "Pd", "Pd", "S", "S", "S", "S", "Pd", "Pd", "S", "S", "Nb", "Nb", "Nb", "Nb", "Nb", "Nb", "Nb", "Nb", "Nb", "Nb", "Nb", "Nb", "Nb", "Nb", "Nb", "Nb", "Nb", "Nb", "Nb", "Nb", "Nb", "Nb", "Nb", "Nb", "Nb", "Nb", "Nb", "Nb", "Nb", "Nb", "Nb", "Nb", "Nb", "Nb", "Nb", "Nb", "Nb", "Nb", "Nb", "Nb", "Nb", "Nb", "Nb", "Nb", "Nb", "Nb", "Nb", "Nb"], "positions_A": [[-10.191, 3.119, 19.18], [-9.488, 6.799, 18.786], [-8.999, 6.693, 16.375], [-6.802, 10.189, 16.256], [-9.154, 9.615, 15.938], [-6.749, 7.305, 15.896], [-5.592, 4.799, 18.28], [-4.608, 6.525, 18.521], [-4.029, 5.291, 16.553], [-1.516, 9.052, 16.344], [-3.822, 8.506, 15.896], [-1.816, 5.972, 16.009], [0.327, 3.194, 17.664], [1.126, 6.872, 15.919], [1.364, 4.551, 16.177], [4.916, 7.457, 17.49], [3.935, 8.56, 15.668], [4.321, 5.794, 16.01], [-13.625, 3.741, 13.886], [-10.776, 4.628, 14.156], [-13.471, 0.973, 14.196], [-10.732, 1.855, 14.12], [-8.088, 2.82, 14.105], [-5.381, 3.657, 14.099], [-2.749, 4.556, 14.056], [-8.068, 0.055, 14.031], [-5.397, 0.873, 14.086], [-2.672, 1.788, 14.1], [-0.01, 2.724, 14.151], [-0.084, -0.041, 14.138], [-14.869, 4.605, 11.697], [-12.166, 0.0, 11.697], [-14.869, 1.842, 11.697], [-12.166, 2.763, 11.697], [-9.462, 3.684, 11.697], [-6.759, 4.605, 11.697], [-4.055, 0.0, 11.697], [-9.462, 0.921, 11.697], [-6.759, 1.842, 11.697], [-4.055, 2.763, 11.697], [-1.352, 3.684, 11.697], [-1.352, 0.921, 11.697], [0.0, 0.0, 9.334], [-13.518, 0.921, 9.334], [0.0, 2.763, 9.334], [-13.518, 3.684, 9.334], [-10.814, 4.605, 9.334], [-8.11, 0.0, 9.334], [-5.407, 0.921, 9.334], [-10.814, 1.842, 9.334], [-8.11, 2.763, 9.334], [-5.407, 3.684, 9.334], [-2.704, 4.605, 9.334], [-2.704, 1.842, 9.334], [-1.352, 0.921, 7.027], [-14.869, 1.842, 7.027], [-1.352, 3.684, 7.027], [-14.869, 4.605, 7.027], [-12.166, 0.0, 7.027], [-9.462, 0.921, 7.027], [-6.759, 1.842, 7.027], [-12.166, 2.763, 7.027], [-9.462, 3.684, 7.027], [-6.759, 4.605, 7.027], [-4.055, 0.0, 7.027], [-4.055, 2.763, 7.027]]}}, {"contact_thickness": "5 planes", "contact_strains": [0.0049, -0.0317], "area_A2": 89.64, "weight": 0.5, "values": {"electron_barrier_eV": 1.371, "hole_barrier_eV": 0.866, "work_function_of_slab_underside_eV": 4.748, "vacuum_level_change_on_adding_sheet_eV": 0.744, "rigid_work_of_separation_J_per_m2": 5.886, "spacing_between_outer_planes_A": 1.81}, "largest_force_eV_per_A": 0.039, "structure_from_learned_potential": {"cell_A": [[0.0, 5.526, 0.0], [-16.221, 0.0, 0.0], [0.0, 0.0, 28.635]], "symbols": ["S", "S", "Pd", "Pd", "S", "S", "S", "S", "Pd", "Pd", "S", "S", "S", "S", "Pd", "Pd", "S", "S", "Nb", "Nb", "Nb", "Nb", "Nb", "Nb", "Nb", "Nb", "Nb", "Nb", "Nb", "Nb", "Nb", "Nb", "Nb", "Nb", "Nb", "Nb", "Nb", "Nb", "Nb", "Nb", "Nb", "Nb", "Nb", "Nb", "Nb", "Nb", "Nb", "Nb", "Nb", "Nb", "Nb", "Nb", "Nb", "Nb", "Nb", "Nb", "Nb", "Nb", "Nb", "Nb", "Nb", "Nb", "Nb", "Nb", "Nb", "Nb", "Nb", "Nb", "Nb", "Nb", "Nb", "Nb", "Nb", "Nb", "Nb", "Nb", "Nb", "Nb"], "positions_A": [[-10.033, 3.105, 21.635], [-9.544, 6.696, 21.247], [-9.109, 6.5, 18.777], [-6.784, 10.15, 18.726], [-9.111, 9.545, 18.386], [-6.828, 7.22, 18.332], [-5.583, 4.796, 20.774], [-4.62, 6.551, 20.911], [-4.006, 5.215, 18.997], [-1.529, 9.041, 18.741], [-3.844, 8.487, 18.29], [-1.81, 6.021, 18.381], [0.281, 3.482, 20.128], [1.172, 6.907, 18.338], [1.534, 4.596, 18.61], [4.967, 7.557, 19.939], [3.949, 8.737, 18.209], [4.308, 5.918, 18.459], [-13.588, 3.687, 16.33], [-10.758, 4.684, 16.665], [-13.476, 0.919, 16.58], [-10.793, 1.911, 16.587], [-8.086, 2.801, 16.548], [-5.389, 3.668, 16.536], [-2.75, 4.569, 16.446], [-8.048, 0.039, 16.448], [-5.403, 0.887, 16.543], [-2.687, 1.805, 16.496], [0.01, 2.688, 16.593], [-0.071, -0.069, 16.604], [-14.869, 4.605, 14.125], [-12.166, 0.0, 14.125], [-14.869, 1.842, 14.125], [-12.166, 2.763, 14.125], [-9.462, 3.684, 14.125], [-6.759, 4.605, 14.125], [-4.055, 0.0, 14.125], [-9.462, 0.921, 14.125], [-6.759, 1.842, 14.125], [-4.055, 2.763, 14.125], [-1.352, 3.684, 14.125], [-1.352, 0.921, 14.125], [0.0, 0.0, 11.703], [-13.518, 0.921, 11.703], [0.0, 2.763, 11.703], [-13.518, 3.684, 11.703], [-10.814, 4.605, 11.703], [-8.11, 0.0, 11.703], [-5.407, 0.921, 11.703], [-10.814, 1.842, 11.703], [-8.11, 2.763, 11.703], [-5.407, 3.684, 11.703], [-2.704, 4.605, 11.703], [-2.704, 1.842, 11.703], [-1.352, 0.921, 9.281], [-14.869, 1.842, 9.281], [-1.352, 3.684, 9.281], [-14.869, 4.605, 9.281], [-12.166, 0.0, 9.281], [-9.462, 0.921, 9.281], [-6.759, 1.842, 9.281], [-12.166, 2.763, 9.281], [-9.462, 3.684, 9.281], [-6.759, 4.605, 9.281], [-4.055, 0.0, 9.281], [-4.055, 2.763, 9.281], [-2.704, 1.842, 7.0], [0.0, 2.763, 7.0], [-2.704, 4.605, 7.0], [0.0, 0.0, 7.0], [-13.518, 0.921, 7.0], [-10.814, 1.842, 7.0], [-8.11, 2.763, 7.0], [-13.518, 3.684, 7.0], [-10.814, 4.605, 7.0], [-8.11, 0.0, 7.0], [-5.407, 0.921, 7.0], [-5.407, 3.684, 7.0]]}, "structure_after_dft": {"cell_A": [[0.0, 5.526, 0.0], [-16.221, 0.0, 0.0], [0.0, 0.0, 28.635]], "symbols": ["S", "S", "Pd", "Pd", "S", "S", "S", "S", "Pd", "Pd", "S", "S", "S", "S", "Pd", "Pd", "S", "S", "Nb", "Nb", "Nb", "Nb", "Nb", "Nb", "Nb", "Nb", "Nb", "Nb", "Nb", "Nb", "Nb", "Nb", "Nb", "Nb", "Nb", "Nb", "Nb", "Nb", "Nb", "Nb", "Nb", "Nb", "Nb", "Nb", "Nb", "Nb", "Nb", "Nb", "Nb", "Nb", "Nb", "Nb", "Nb", "Nb", "Nb", "Nb", "Nb", "Nb", "Nb", "Nb", "Nb", "Nb", "Nb", "Nb", "Nb", "Nb", "Nb", "Nb", "Nb", "Nb", "Nb", "Nb", "Nb", "Nb", "Nb", "Nb", "Nb", "Nb"], "positions_A": [[-10.198, 3.128, 21.584], [-9.501, 6.804, 21.193], [-9.008, 6.69, 18.774], [-6.799, 10.188, 18.647], [-9.15, 9.624, 18.339], [-6.762, 7.293, 18.292], [-5.554, 4.781, 20.652], [-4.576, 6.508, 20.911], [-4.032, 5.323, 18.899], [-1.529, 9.042, 18.74], [-3.823, 8.507, 18.29], [-1.795, 5.975, 18.397], [0.297, 3.281, 20.091], [1.136, 6.865, 18.321], [1.379, 4.545, 18.564], [4.917, 7.468, 19.886], [3.928, 8.562, 18.064], [4.329, 5.795, 18.414], [-13.62, 3.736, 16.269], [-10.778, 4.616, 16.554], [-13.466, 0.97, 16.598], [-10.737, 1.849, 16.516], [-8.092, 2.823, 16.506], [-5.379, 3.656, 16.495], [-2.744, 4.547, 16.445], [-8.074, 0.058, 16.423], [-5.402, 0.878, 16.48], [-2.682, 1.78, 16.499], [-0.006, 2.714, 16.554], [-0.079, -0.048, 16.532], [-14.869, 4.605, 14.1], [-12.166, 0.0, 14.1], [-14.869, 1.842, 14.1], [-12.166, 2.763, 14.1], [-9.462, 3.684, 14.1], [-6.759, 4.605, 14.1], [-4.055, 0.0, 14.1], [-9.462, 0.921, 14.1], [-6.759, 1.842, 14.1], [-4.055, 2.763, 14.1], [-1.352, 3.684, 14.1], [-1.352, 0.921, 14.1], [0.0, 0.0, 11.73], [-13.518, 0.921, 11.73], [0.0, 2.763, 11.73], [-13.518, 3.684, 11.73], [-10.814, 4.605, 11.73], [-8.11, 0.0, 11.73], [-5.407, 0.921, 11.73], [-10.814, 1.842, 11.73], [-8.11, 2.763, 11.73], [-5.407, 3.684, 11.73], [-2.704, 4.605, 11.73], [-2.704, 1.842, 11.73], [-1.352, 0.921, 9.342], [-14.869, 1.842, 9.342], [-1.352, 3.684, 9.342], [-14.869, 4.605, 9.342], [-12.166, 0.0, 9.342], [-9.462, 0.921, 9.342], [-6.759, 1.842, 9.342], [-12.166, 2.763, 9.342], [-9.462, 3.684, 9.342], [-6.759, 4.605, 9.342], [-4.055, 0.0, 9.342], [-4.055, 2.763, 9.342], [-2.704, 1.842, 7.048], [0.0, 2.763, 7.048], [-2.704, 4.605, 7.048], [0.0, 0.0, 7.048], [-13.518, 0.921, 7.048], [-10.814, 1.842, 7.048], [-8.11, 2.763, 7.048], [-13.518, 3.684, 7.048], [-10.814, 4.605, 7.048], [-8.11, 0.0, 7.048], [-5.407, 0.921, 7.048], [-5.407, 3.684, 7.048]]}}], "notes_on_the_results": {"notes": ["a bond in the sheet has changed by over 10%, so the barriers only say where the free sheet's edges would lie"]}, "run_times": ["starting structure from the learned potential PET-MAD, 2 runs (66 to 78 atoms): 79 to 83 s each on 16 vCPUs (AMD EPYC, Intel Xeon).", "r²SCAN+rVV10 relaxation in our DFT code, 2 runs (66 to 78 atoms): 489 to 1,259 s each on 16 vCPUs (AMD EPYC, Intel Xeon).", "r²SCAN+rVV10 single point in our DFT code (66 atoms): 134 s on 16 vCPUs (AMD EPYC).", "r²SCAN+rVV10 single points on the whole and its two parts in our DFT code, 2 runs (66 to 78 atoms): 167 to 263 s each on 16 vCPUs (AMD EPYC).", "r²SCAN+rVV10 single point in our DFT code (78 atoms): 115 s on 60 vCPUs (AMD EPYC)."]}